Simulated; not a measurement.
{"title": "The residual resistivity of RuAl (CsCl type) with Zr on sites of Al, 2.8 for each 100 of all its sites, which is 6% of its Al sites", "composition, at.%": {"Ru": 50.0, "Al": 47.2, "Zr": 2.8}, "the perfect crystal": "RuAl (CsCl type), Pm-3m (221)", "series": ["The residual resistivity of RuAl (CsCl type) with Zr on sites of Al", "The residual resistivity of RuAl (CsCl type) with defects, about 3 for each 100 of all the crystal's sites", "The residual resistivity of aluminides with Zr on sites of Al, about 3 for each 100 of all the crystal's sites"], "method": "The Kubo–Greenwood formula, summed by our own script on the levels and velocities of plane-wave PAW DFT in VASP 6.6.1, in r²SCAN, PBEsol and LDA, all on structures that PBEsol relaxed at 400 eV on 2×2×2 k-points. Each method has one self-consistent run on each cell, on 8 other inequivalent k-points, at 400 eV, with a Gaussian smearing of 0.1 eV and the PBE PAW datasets Al, Zr_sv and Ru. The runs have no spin, and no moments were tried. A periodic cell conducts perfectly by itself, so each one's conductivity, as a mean over directions, was summed with an added scattering rate η of 0.1 to 0.5 eV (a Lorentzian's half width), and fitted to 1/(ρ + aη) + cη. The result is the cells' mean ρ, and the extrapolation is our own. The atoms are at rest, so it leaves out phonons, as well as grain boundaries, surfaces, spin–orbit coupling and localisation beyond the cell.", "structures found by": "Three supercells of different shapes each had 106 Ru and 106 Al sites. In each, 6 random Al atoms were replaced by Zr. Each cell was shaken and relaxed on the learned potential PET-MAD, and PBEsol then relaxed its atoms and its cell. The disorder is frozen in, and wasn't annealed. We didn't calculate whether the crystal would hold so much, or would hold it in this form, so a real film may instead have other defects, clusters or a second phase.", "our tests": "We compared about 680 of our results with about 3 defects for each 100 sites, in PBEsol, with the dilute limit by another method and program, which they needn't match exactly. In hosts with ample carriers, about 530 defects with no spin gave a median of 0.99 times that limit, with four fifths between 0.78 and 1.22 times, and all between 0.3 and 2.5. Another 70 weak scatterers, whose limit is under 5 µΩ·cm, gave 0.8 to 2.3 times, and 34 that were run with spin 0.2 to 1.9. In semimetals and other hosts with few carriers, 46 gave 0.1 to 3.3 times. That leaves out the cases that we call unresolved and ten whose guests lay in another place, and no larger amount was compared. The functionals share these errors, so their spread is no bound on them.", "lab check": "This method narrowly passed its lab check on crystals. r²SCAN (or PBEsol, for three with moments) was off by a factor of 1.32 on average, where our limit for passing is 1.35, against the measured residual resistivities of 21 crystals with 2 to 26% of vacancies or solutes. It gave 0.6 to 1.3 times the measured value, but 3.5 times for one nitride whose perfect crystal is unstable. It put in the right order all ten pairs that differ only in amount, and whose measured values differ by over 20%. None had interstitials or exchanged atoms, and none was of NiAl, TiN, Ru, Mo, Rh or Ir.", "results": {"r²SCAN": {"the residual resistivity, in µΩ·cm": 12.4, "the same from each cell alone, µΩ·cm": [12.0, 12.4, 12.8], "the same from η of 0.2 to 0.6 eV, µΩ·cm": 13.3, "the same for the perfect crystal, which should give zero, µΩ·cm": 0.2, "states at the Fermi level, per eV and atom": 0.77, "the perfect crystal's states there": 0.78}, "PBEsol": {"the residual resistivity, in µΩ·cm": 12.6, "the same from each cell alone, µΩ·cm": [12.2, 12.2, 13.4], "the same from η of 0.2 to 0.6 eV, µΩ·cm": 13.6, "the same for the perfect crystal, which should give zero, µΩ·cm": 0.2, "states at the Fermi level, per eV and atom": 0.81, "the perfect crystal's states there": 0.81}, "LDA": {"the residual resistivity, in µΩ·cm": 12.7, "the same from each cell alone, µΩ·cm": [12.3, 12.3, 13.5], "the same from η of 0.2 to 0.6 eV, µΩ·cm": 13.7, "the same for the perfect crystal, which should give zero, µΩ·cm": 0.2, "states at the Fermi level, per eV and atom": 0.81, "the perfect crystal's states there": 0.81}}, "the methods' range, as % of their mean": 2, "the resistivity over the number of defects for each 100 of all the sites, µΩ·cm": {"r²SCAN": 4.4, "PBEsol": 4.5, "LDA": 4.5}, "the relaxed cells, in PBEsol": {"density, g/cm³": 8.14, "the perfect crystal's density, g/cm³": 8.06, "swelling over the perfect crystal with as many sites, % by volume (unsure by 0.5 points or more)": 1.8, "the largest principal strain of any cell against the perfect crystal, at equal volumes, % (unsure by up to 2 points)": 0.2, "rms move of the atoms from their sites, Å": 0.04, "shortest and typical distance from an atom of the first element to the nearest of the second, Å": {"Zr–Zr": [3.12, 4.71], "Zr–Al": [2.92, 2.98], "Zr–Ru": [2.6, 2.65], "Al–Al": [2.92, 2.96], "Al–Ru": [2.52, 2.57], "Ru–Ru": [2.86, 2.94]}}, "the first cell": {"vectors, Å": [[-0.002, -11.982, 5.991], [2.993, -5.992, -11.985], [14.967, 2.998, 2.995]], "atoms, Å": [["Al", 4.45, -10.51, -7.52], ["Al", 4.48, -16.46, -4.52], ["Al", 4.46, -13.49, -4.5], ["Al", 4.47, -13.48, -1.49], ["Al", 4.46, -10.51, -4.48], ["Al", 4.45, -10.5, -1.46], ["Al", 4.47, -10.48, 1.49], ["Al", 4.48, -10.48, 4.49], ["Al", 4.47, -7.49, -4.49], ["Al", 4.47, -7.49, -1.44], ["Al", 4.46, -7.47, 1.48], ["Al", 4.47, -7.49, 4.47], ["Al", 4.47, -4.47, -7.53], ["Al", 4.47, -4.46, -4.47], ["Al", 4.48, -4.47, -1.46], ["Al", 4.51, -4.52, 1.48], ["Al", 7.5, -10.52, -7.51], ["Al", 4.47, -13.49, 1.48], ["Al", 4.49, -1.49, -1.47], ["Al", 4.47, -1.54, 1.48], ["Al", 7.47, -16.45, -4.52], ["Al", 7.44, -13.47, -4.5], ["Al", 7.47, -13.48, -1.48], ["Al", 7.49, -10.5, -1.47], ["Al", 7.49, -10.48, 1.49], ["Al", 7.48, -7.5, -7.51], ["Al", 7.49, -7.48, -1.47], ["Al", 7.49, -7.48, 1.48], ["Al", 7.52, -7.5, 4.46], ["Al", 10.51, -13.46, -4.5], ["Al", 7.5, -4.46, -7.51], ["Al", 7.49, -4.45, -4.45], ["Al", 7.49, -4.47, -1.48], ["Al", 7.49, -4.49, 1.5], ["Al", 7.52, -4.51, 4.46], ["Al", 7.46, -13.47, 1.5], ["Al", 7.49, -1.5, -1.49], ["Al", 7.49, -1.53, 1.5], ["Al", 10.51, -7.48, -7.53], ["Al", 7.49, -10.47, 7.48], ["Al", 10.51, -13.49, -1.47], ["Al", 10.51, -10.5, -4.49], ["Al", 10.51, -10.5, -1.47], ["Al", 10.5, -10.48, 1.48], ["Al", 10.49, -10.48, 4.49], ["Al", 10.5, -7.49, -4.48], ["Al", 10.51, -7.47, -1.47], ["Al", 10.5, -7.47, 1.47], ["Al", 10.5, -7.47, 4.49], ["Al", 13.51, -13.43, -4.5], ["Al", 10.5, -4.48, -4.49], ["Al", 10.51, -4.47, -1.47], ["Al", 10.48, -4.49, 1.49], ["Al", 10.48, -4.5, 4.49], ["Al", 10.51, -1.5, -4.5], ["Al", 10.5, -1.51, -1.49], ["Al", 10.52, -1.54, 1.49], ["Al", 13.49, -7.51, -7.5], ["Al", 10.52, 1.5, 1.49], ["Al", 13.49, -13.46, -1.5], ["Al", 13.47, -10.48, -4.5], ["Al", 13.47, -10.48, -1.5], ["Al", 13.45, -10.46, 1.48], ["Al", 13.45, -10.46, 4.49], ["Al", 13.49, -7.51, -4.48], ["Al", 13.47, -7.49, -1.5], ["Al", 13.47, -7.49, 1.5], ["Al", 13.47, -7.49, 4.49], ["Al", 13.47, -7.48, 7.49], ["Al", 13.49, -4.49, -7.5], ["Al", 13.47, -4.52, -4.5], ["Al", 13.46, -4.51, -1.5], ["Al", 13.46, -4.52, 1.52], ["Al", 13.47, -4.5, 4.49], ["Al", 16.46, -10.48, -4.5], ["Al", 13.48, -1.47, -4.49], ["Al", 13.46, -1.49, -1.5], ["Al", 13.45, -1.5, 1.52], ["Al", 13.45, -1.52, 4.47], ["Al", 13.45, 1.52, 1.52], ["Al", 16.44, -4.49, -7.51], ["Al", 16.43, -13.45, -1.52], ["Al", 16.46, -10.48, -1.5], ["Al", 16.45, -10.47, 1.48], ["Al", 1.48, -13.46, 1.5], ["Al", 16.44, -7.51, -4.5], ["Al", 16.44, -7.51, -1.47], ["Al", 1.48, -10.49, -1.49], ["Al", 1.48, -10.49, 1.5], ["Al", 1.48, -10.49, 4.49], ["Al", 16.44, -4.51, -4.51], ["Al", 16.44, -4.5, -1.48], ["Al", 1.49, -7.51, -1.48], ["Al", 1.48, -7.49, 1.49], ["Al", 4.45, -13.51, -7.52], ["Al", 16.44, -1.48, -4.5], ["Al", 1.48, -4.49, -1.48], ["Al", 1.48, -4.51, 1.48], ["Al", 1.49, -1.48, -1.48], ["Al", 4.48, -7.49, -10.51], ["Zr", 4.48, -7.5, -7.53], ["Zr", 7.5, -10.56, -4.48], ["Zr", 7.49, -10.48, 4.49], ["Zr", 7.48, -7.44, -4.46], ["Zr", 10.5, -4.48, -7.51], ["Zr", 1.47, -4.48, -4.47], ["Ru", 14.95, -3.0, 5.98], ["Ru", 17.95, -14.97, -3.0], ["Ru", 2.98, -14.98, -6.0], ["Ru", 2.98, -14.97, -3.0], ["Ru", 2.98, -11.99, -5.99], ["Ru", 2.98, -11.99, -2.99], ["Ru", 2.97, -11.98, 0.0], ["Ru", 2.98, -11.98, 2.99], ["Ru", 2.93, -9.04, -9.05], ["Ru", 2.94, -9.03, -5.95], ["Ru", 2.98, -8.99, -2.99], ["Ru", 2.97, -8.99, 0.01], ["Ru", 2.98, -8.99, 2.99], ["Ru", 2.93, -5.95, -9.05], ["Ru", 2.98, -5.99, -5.99], ["Ru", 3.02, -6.03, -2.94], ["Ru", 2.97, -5.99, 0.0], ["Ru", 2.98, -5.99, 2.98], ["Ru", 3.01, -2.96, -6.03], ["Ru", 3.02, -2.94, -2.94], ["Ru", 2.98, -3.0, 0.0], ["Ru", 2.99, 0.01, 0.0], ["Ru", 5.97, -14.97, -6.01], ["Ru", 5.97, -14.97, -3.0], ["Ru", 5.92, -12.03, -6.05], ["Ru", 5.93, -12.03, -2.95], ["Ru", 5.98, -11.97, 0.01], ["Ru", 5.93, -12.02, 2.96], ["Ru", 6.02, -9.05, -9.04], ["Ru", 5.96, -9.05, -6.02], ["Ru", 5.92, -8.99, -2.92], ["Ru", 5.99, -8.99, 0.01], ["Ru", 5.94, -8.94, 2.94], ["Ru", 5.95, -8.93, 6.02], ["Ru", 6.02, -5.95, -9.04], ["Ru", 5.98, -5.89, -6.0], ["Ru", 5.93, -5.94, -2.93], ["Ru", 5.99, -5.99, 0.0], ["Ru", 5.99, -6.0, 2.98], ["Ru", 5.98, -3.0, -5.99], ["Ru", 5.98, -2.98, -2.98], ["Ru", 5.99, -3.0, 0.0], ["Ru", 5.99, -3.01, 2.99], ["Ru", 5.95, -0.04, 0.04], ["Ru", 8.94, -14.92, -3.04], ["Ru", 9.04, -12.04, -6.05], ["Ru", 9.04, -12.04, -2.94], ["Ru", 8.98, -11.99, 0.01], ["Ru", 9.03, -12.02, 2.95], ["Ru", 9.05, -8.99, -6.06], ["Ru", 9.06, -8.99, -2.92], ["Ru", 8.99, -8.99, 0.0], ["Ru", 9.04, -8.94, 2.94], ["Ru", 9.04, -8.94, 6.02], ["Ru", 8.94, -6.03, -9.04], ["Ru", 8.99, -5.98, -6.0], ["Ru", 9.04, -5.93, -2.94], ["Ru", 8.99, -5.98, 0.0], ["Ru", 9.0, -6.0, 2.98], ["Ru", 8.95, -2.95, -5.95], ["Ru", 8.99, -2.98, -2.99], ["Ru", 8.99, -2.99, 0.0], ["Ru", 8.99, -3.0, 2.99], ["Ru", 9.03, -0.04, 0.04], ["Ru", 12.04, -14.93, -3.04], ["Ru", 11.99, -11.98, -6.0], ["Ru", 11.99, -11.98, -2.99], ["Ru", 11.99, -11.98, 0.0], ["Ru", 11.98, -11.97, 3.0], ["Ru", 11.98, -8.99, -6.0], ["Ru", 11.98, -8.99, -2.99], ["Ru", 11.98, -8.98, 0.0], ["Ru", 11.97, -8.98, 2.99], ["Ru", 11.97, -8.97, 5.99], ["Ru", 12.04, -6.03, -9.04], ["Ru", 12.03, -6.04, -5.96], ["Ru", 11.98, -5.99, -2.99], ["Ru", 11.99, -5.98, 0.0], ["Ru", 11.97, -5.99, 3.0], ["Ru", 11.98, -5.98, 5.98], ["Ru", 12.04, -2.96, -5.95], ["Ru", 11.99, -3.0, -3.0], ["Ru", 11.99, -3.0, 0.0], ["Ru", 11.97, -3.01, 2.99], ["Ru", 11.98, 0.0, 0.0], ["Ru", 11.97, 0.0, 3.0], ["Ru", 14.96, -14.96, -3.0], ["Ru", 14.97, -11.96, -3.0], ["Ru", 14.96, -11.97, 0.0], ["Ru", 14.91, -11.92, 2.96], ["Ru", 14.97, -9.0, -6.0], ["Ru", 14.97, -9.0, -2.99], ["Ru", 14.95, -8.99, 0.0], ["Ru", 14.96, -8.98, 2.99], ["Ru", 14.96, -8.98, 5.99], ["Ru", 14.97, -6.01, -6.0], ["Ru", 14.97, -6.0, -2.99], ["Ru", 14.96, -6.0, 0.01], ["Ru", 14.96, -6.0, 3.0], ["Ru", 14.96, -6.0, 5.98], ["Ru", 14.97, -2.99, -6.0], ["Ru", 14.92, -3.03, -3.04], ["Ru", 14.91, -3.04, 0.05], ["Ru", 14.96, -3.0, 2.99], ["Ru", 14.91, 0.05, 0.05], ["Ru", 14.96, 0.0, 2.99]]}, "run_times": ["relaxations with the learned potential PET-MAD, and not DFT, 4 runs (212 atoms): 20 to 30 s each on 4 vCPUs (AMD EPYC).", "PBEsol relaxation, in VASP, 4 runs (212 atoms): 563 to 1,810 s each on 32 vCPUs (AMD EPYC).", "r²SCAN single point with optical matrix elements, in VASP, 6 runs (212 atoms): 1,900 to 3,374 s each on 32 vCPUs (AMD EPYC).", "PBEsol single point with optical matrix elements, in VASP, 6 runs (212 atoms): 965 to 2,104 s each on 32 vCPUs (AMD EPYC, Intel Xeon).", "LDA single point with optical matrix elements, in VASP, 6 runs (212 atoms): 1,950 to 2,562 s each on 32 vCPUs (AMD EPYC)."]}